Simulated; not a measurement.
{"step": "AlH3(N(CH3)3)* → AlH3* + N(CH3)3*", "covered_by": "Cl*, 12 in the cell, or 8.8 a nm²", "face": "γ-TiAl(110)", "about": "Part of a network of reactions for the thermal atomic layer deposition of TiAl on itself. The slab was cut from the crystal at rev-vdW-DF2's lattice (a = 2.808, c = 4.064 Å), and is 8.4 Å thick, with its lowest 57% of atoms held and Al outermost. Its indices are those of the usual four-atom cell, whose a is √2 times that one. In rev-vdW-DF2 it had the lowest surface energy, by only 1 to 3%, of 8 endings of 5 low-index faces that aren't polar, each in its smallest cell, at chemical potentials midway between those of the film's equilibria with its two neighbouring solids. In rev-vdW-DF2's tests of this slab with Cl, CO and an adatom, a finer k-mesh than the energies' moved an energy of adsorption by up to 0.02 eV (1.3%), a wider cell (where the site was the same) by 0.02 eV (1.4%), and more held layers by 0.09 eV (6.0%), where the percentages are of those energies' mean size. The film is taken to be this form of the crystal, though it may grow in another, or be amorphous. The clean slab has no moment in rev-vdW-DF2, but r²SCAN+rVV10 has a magnetic state that is 5 meV an atom lower, which isn't used.", "method": "Plane-wave PAW DFT in our DFT code. rev-vdW-DF2 made the structures and vibrations, from starts that learned potentials proposed, and r²SCAN+rVV10, optB88-vdW and RPBE are single points on those structures. optB88-vdW is close kin to rev-vdW-DF2, so their agreement shows little. RPBE has no dispersion, so it binds large fragments too weakly, to the slab and to each other. A star marks what is adsorbed. Energies are electronic, with no zero-point energy unless they say so. PET-MAD ran with D3 dispersion. The slab is Al48Ti36, with its lowest 48 atoms held, in a cell of 1.37 nm² by 27.5 Å, with a dipole correction. Its k-mesh is 2×2 shifted for structures and 3×3 for energies, which are extrapolated from a Gaussian smearing of 0.2 eV. Each energy had a search for lower electronic states. rev-vdW-DF2's also tested for a magnet, and the other methods have spin only where it found one. In a bond or a structure the slab's atoms are marked (s) and the layer's (l), and z is from the slab's highest atom under the layer alone. Atoms count as bonded within 1.22 times the sum of their covalent radii plus 0.1 Å, and hollows of different stacking aren't told apart. Wavenumbers are with the slab held still, so by the reduced mass the stretch of a bond to one of its atoms is too low, by up to about half where that atom is much the lighter. The layer is held still too, so the stretch of a heavy atom's bond to one of its light atoms can be several times too low. The layer's copies are spectators, and whatever the equation names is added to them. Every structure has that same count, which stay whole on the slab but are arranged anew, and its energy is taken against the layer alone, as its own search arranged it, which needn't be the lowest way. What is added can squeeze the spectators into the rest of a small cell, which can cost more than on a wide face at this coverage. Only a metal atom that is added, bare or in a complex, may bond to spectators, and not if one of its ligands is their like. Any other bond to one counts as another species, and so as another step. Whether such a layer would form, or last at a process's temperature, isn't tested here. Each reactant and product is at its lowest found, in a cell of its own with the whole layer. But AlH3(N(CH3)3)* was sought by landing the free molecule, so a lower form may lie behind a barrier. A path may pass through such a form, and the values still count from the given one.", "the_layer_alone_in_rev-vdW-DF2": {"copies_by_their_bonds": {"Cl to 2 Al": 4, "Cl to 1 Al": 4, "Cl to 1 Al and 2 Ti": 2, "Cl to 2 Al and 2 Ti": 2}, "it_rebuilds_the_face": "It moves atoms of the slab by up to about 1.4 Å."}, "search": "The learned potential PET-MAD began 36 scans and 80 guesses with the bonds half made, tried tops in 64 further arrangements of the spectators, and refined the lowest. Another search began from a low pose of AlH3(N(CH3)3)* that DFT had relaxed. DFT tried only the lowest few paths, and a lower one may exist. Moves between sites, of the spectators too, are taken to be faster than the step.", "known_errors": ["Against 15 barriers of small molecules on Ru, Rh, Ir and NiAl, derived from measurements (three are those of functionals that match molecular beams, one of them RPBE), the mean absolute error was 0.41 eV (46% of the mean size) in rev-vdW-DF2, 0.50 (55%) in r²SCAN+rVV10, 0.35 (39%) in optB88-vdW and 0.16 (18%) in RPBE. On average rev-vdW-DF2 put the 7 from the gas 0.56 eV (77%) too low, the 5 splittings on the surface 0.29 eV (31%) too low and the 3 recombinations 0.28 eV (22%) too high. In rev-vdW-DF2, 29 differences between them of over 0.2 eV (0.87 on average) were 58% off, and 86% had the right sign. So rev-vdW-DF2 missed our pass mark (0.2 eV and 25%, with differences under 50% off and 85% right in sign). RPBE met it. Trends between faces are barely tested. No measured case had a halogen, a precursor or a large ligand, or was on Mo or a silicide.", "In all 26 whole reactions that were checked against tabulated enthalpies (of metal halides, carbonyls and RuO₄), all four methods put the way from the gaseous precursor to the film too far uphill, by a mean 1.6 to 1.9 eV a molecule (47% to 57% of the mean size). Their spread doesn't show this error, and how it's shared among the steps is unknown.", "That check is of clean faces. Among spectators only two values were checked, water's binding among O on Ru and CO's barrier to burning among O on Rh (with 0.44 of a layer, against the measured 0.5), and the mean absolute error was 0.18 eV (20% of the mean size) in rev-vdW-DF2, 0.33 (37%) in r²SCAN+rVV10, 0.18 (21%) in optB88-vdW and 0.27 (30%) in RPBE. These are too few for a pass.", "A lower arrangement may exist. A fragment that is no step's reactant has seldom had such a start.", "Of 161 random states and tops on covered faces, a search twice as long from another seed found one lower by over 0.1 eV for 29 (18%), by 1.12 eV at most, and only a higher one for 25. It found one for 1 of the 2 that had none.", "In 14 random cases with no spin in the narrower cells, VASP's r²SCAN+rVV10 gave the saddles' heights over their two ends within 0.008 eV of this program's on average (1.0% of their mean size), and 0.04 eV at worst."], "outcome": "On the lowest proposed path DFT couldn't converge this step's saddle, so the barrier is only an estimate, which may be too high or too low. The top is no stationary point: DFT relaxed it with its reacting coordinates held where PET-MAD's path was highest, and with springs on any other bond within the adsorbate that was about to part. Its distances from the slab were held too, as a first relaxation slid away from that point or was otherwise unsound. ", "top_above_the_reactants_eV": {"clean": {"rev-vdW-DF2": 1.01, "r²SCAN+rVV10": 1.14, "optB88-vdW": 0.97, "RPBE": 0.82}}, "top_above_the_free_molecule_eV": {"clean": {"rev-vdW-DF2": -0.89, "r²SCAN+rVV10": -1.02, "optB88-vdW": -0.85, "RPBE": -0.22}}, "entrance": "PET-MAD pressed the molecule through the layer onto the slab and lifted it off in several ways, and DFT relaxed only the highest point of the lowest one or two, with the height of its centre held and springs that keep its bonds from stretching far, which can raise it. A point whose layer then moved by over 0.8 Å is passed over, so the easiest way in may be lower. It lay 3.6 Å from the slab, and at -0.25 eV against the free molecule in rev-vdW-DF2. So no clear barrier over the gas was seen, but the potential may hide one further in. The layer moved by up to 0.5 Å in that relaxation, so a point further in may lie higher.", "in_rev-vdW-DF2": {"apart": {"AlH3(N(CH3)3)*": "Al to 3 Al; H to 1 Al (×3); Al to a spectator's Cl"}, "at_the_top": {"bonds_to_the_slab_Å": {"Al1–Al(s)": [2.58, 2.64, 2.69, 2.79], "Al1–Ti(s)": [2.97], "H15–Al(s)": [1.8], "H16–Al(s)": [1.73], "H17–Al(s)": [1.77]}, "own_bonds_Å": {"C2–N6": 1.45, "N6–C7": 1.46, "N6–C11": 1.46, "Al1–H15": 1.7, "Al1–H16": 1.76, "Al1–H17": 1.75}, "bader_charge_e": -0.63, "bader_charges_e": {"Al1": 1.78, "C2": 0.33, "N6": -0.95, "C7": 0.33, "C11": 0.33}, "work_function_eV": {"the_layer_alone": 5.13, "with_it": 5.12}, "wavenumbers_cm-1": "32 50 56 64 80 95 210 249 263 284 288 328 348 415 418 595 694 787 818 1008 1024 1028 1035 1078 1083 1145 1218 1256 1257 1259 1279 1336 1386 1390 1423 1429 1430 1435 1438 1449 1457 1459 2817 2820 2830 2941 2964 2983 2994 3022 3029", "to_the_nearest_spectators_Å": ["Al1–Cl(l) 2.29", "H9–Cl(l) 2.87", "H12–Cl(l) 2.91"]}}, "doubts": ["Some of these results are doubtful; see the notes after them."], "notes_on_the_results": {"doubts": ["AlH3(N(CH3)3)*, with the layer, moves an atom of the slab by about 1.84 Å, so it doesn't simply lie on the face as that was cut.", "In rev-vdW-DF2 2 of 7 starts of AlH3(N(CH3)3)* didn't stay as they were. The lowest of those became AlH2(N(CH3)3)* + H*, 0.12 eV above the given state, which may be short-lived.", "On PET-MAD 19 of 112 starts of AlH3(N(CH3)3)* broke up, so it may split where it reaches the slab, as most of those starts put it in a ready hole in the layer. Its state is only the lowest that stayed whole.", "The top, with the layer, moves an atom of the slab by about 1.81 Å, so it doesn't simply lie on the face as that was cut.", "The top is taken against the reactant's rearranged layer too.", "The layer itself may not last. In rev-vdW-DF2 a structure of it in which one of the slab's atoms left its site lay 0.17 eV lower, and was set aside."]}, "run_times": ["a search for a fragment's layers with the learned potential PET-MAD (108 atoms): 5,760 s on 16 vCPUs (AMD EPYC).", "anneals by molecular dynamics, and relaxations with a learned potential, and not DFT (96 atoms): 136 s on one shared H100.", "relaxations with a learned potential, and not DFT (96 atoms): 2 s on one shared H100.", "rev-vdW-DF2 relaxation of a slab in our DFT code, 5 runs (96 atoms): 104 to 329 s each on 16 vCPUs (AMD EPYC, Intel Xeon).", "rev-vdW-DF2 single point on a slab in our DFT code, with a search for lower electronic states, 6 runs (96 to 113 atoms): 36 to 556 s each on 16 vCPUs (AMD EPYC, Intel Xeon).", "a search for a fragment's poses with the learned potential PET-MAD (101 atoms): 606 s on 16 vCPUs (AMD EPYC).", "a search for a step's saddles with the learned potential PET-MAD, 3 runs (101 to 113 atoms): 1,357 to 7,616 s each on 16 vCPUs (AMD EPYC, Intel Xeon).", "a search for a fragment's poses among spectators with the learned potential PET-MAD (113 atoms): 3,431 s on 16 vCPUs (AMD EPYC).", "rev-vdW-DF2 search for a saddle and its ends in our DFT code, with the learned potential PET-MAD choosing the steps, 2 runs (113 atoms): 1,240 to 2,388 s each on 16 vCPUs (Intel Xeon).", "r²SCAN+rVV10 single point on a slab in our DFT code, with a search for lower electronic states, 3 runs (96 to 113 atoms): 406 to 568 s each on 16 vCPUs (AMD EPYC, Intel Xeon).", "optB88-vdW single point on a slab in our DFT code, with a search for lower electronic states, 3 runs (96 to 113 atoms): 58 to 140 s each on 16 vCPUs (AMD EPYC, Intel Xeon).", "RPBE single point on a slab in our DFT code, with a search for lower electronic states, 3 runs (96 to 113 atoms): 54 to 111 s each on 16 vCPUs (AMD EPYC, Intel Xeon).", "rev-vdW-DF2 relaxation of a held top in our DFT code, with the learned potential PET-MAD choosing the steps (113 atoms): 319 s on 16 vCPUs (Intel Xeon).", "rev-vdW-DF2 force constants of an adsorbate by finite differences in our DFT code, 3 runs (113 atoms): 695 to 1,002 s each on 16 vCPUs (AMD EPYC, Intel Xeon)."]}